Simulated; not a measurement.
{"formula": "Y3TaPd12", "space_group": "P4/mmm", "property": "Bader charges", "method": {"name": "r²SCAN, with Bader's analysis of the density", "program": "our DFT code", "known_error": "In our tests on over 100 crystals, our DFT code's and VASP's mean charges of an element differed by 0.01 e in the median, and by about 0.3 e at most, in perchlorates, where our DFT code's match a calculation with all the electrons."}, "notes": ["Sites are numbered by element in the order of the structure's list, and are given only where an element's atoms differ by 0.05 e or more.", "A Bader charge is not an oxidation state: in a salt it's usually smaller, and in an alloy it also counts how the atoms share the space.", "Our own script averages the atoms' charges, and gives any maximum of the density on a bond between two like atoms of a non-metal or metalloid to those atoms.", "Electrons between the atoms, as in an electride, count as an atom's unless the density has a maximum there.", "The values leave out spin–orbit coupling."], "structure": {"cell": {"a": 4.046, "c": 16.252}, "sites": [["Y", "1a", 0, 0, 0], ["Y", "2g", 0, 0, 0.2514], ["Ta", "1b", 0, 0, 0.5], ["Pd", "1c", 0.5, 0.5, 0], ["Pd", "1d", 0.5, 0.5, 0.5], ["Pd", "2h", 0.5, 0.5, 0.258], ["Pd", "4i", 0, 0.5, 0.1281], ["Pd", "4i", 0, 0.5, 0.3867]], "relaxed_in": "r²SCAN", "starting_structure": "a calculated one from the Alexandria database"}, "values": {"mean_charges_e": {"Y": 1.72, "Ta": 1.61, "Pd": -0.57}, "charges_of_unlike_sites_e": {"Pd1": -0.6, "Pd2": -0.42, "Pd3": -0.62, "Pd4": -0.59, "Pd5": -0.54}, "mean_basin_volumes_Å3": {"Y": 13.2, "Ta": 13.1, "Pd": 17.8}}, "ground_state": {"method": "r²SCAN", "program": "our DFT code", "energy_above_hull_meV_per_atom": 0, "magnetic_order": "none"}, "run_times": {"this_property": ["Our DFT code, r²SCAN single point with Bader charges (16 atoms, 864 k-points): 26 s on 16 vCPUs (AMD EPYC)."]}}